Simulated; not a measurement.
{"material": "amorphous SiO₂/largely crystalline HfO₂ with an oxide layer of 75% Pa and 25% Ga", "family": "dipole layers between amorphous silica and largely crystalline hafnia", "design": {"dopant": "Pa", "codopant": "Ga", "share": 25}, "added_cations_1e14_per_cm2": {"Ga": 1.81, "Pa": 5.44}, "method": "Learned potentials made this structure. NEP89 quenched the two films, and PET-MAD relaxed them, and then, with every mass set to 25 u, melted the middle of the stack at 5000 K, held it at 3200 K for 4.5 ps, cooled it to 1400 K in 9 ps and then to 100 K, and relaxed it. r²SCAN at 500 eV (PAW, Γ point, dipole correction) then relaxed it for up to 12 steps, towards 0.12 eV/Å. Atoms tagged 0 stayed where the potentials put them, and those tagged 2 moved as one body. The undoped stacks' and crystalline oxides' values were calculated beforehand in the DFT code, with the same PAW files. A threshold shift is the vacuum step of a blank, which is the same stack with a layer of HfO₂, less this stack's.", "check_against_measurements": "This method missed its check: for six elements, differences between mean shifts were 0.32 V off, where 0.25 was allowed and predicting no change gives 0.44. That supports a large change's direction, and not its size. The other quantities are unchecked. No measured shift was compared for Ga. No measured shift was compared for Pa.", "limits": "There is no silicon channel, gate metal or fixed charge, and the layer was put at the interface by hand. The potentials have no explicit long-range electrostatics. PET-MAD's energies favour large dipoles more than r²SCAN's do, so it probably exaggerates differences between layers. The slab's free faces can set its gap. The melt's height is fixed by an assumed volume for each oxide, which the added thickness mostly repeats.", "note": "This is one small glass. Its step scatters from glass to glass by 0.6 to 1.2 V, depending on the layer, so only the mean of many is a prediction. A state's shares are as the DFT code divides it among the atoms, and another division would give other shares.", "zero_of_the_shifts": "The blank only adds HfO₂ to HfO₂, which should shift nothing, yet its vacuum step lies 0.26 ± 0.05 V from that of the stack with no layer, for an unknown cause. So the zero of these shifts is unsure by about that much, and those from the blank were mostly more negative than the measured ones. This layer's mean shift is negative from the blank and positive from the stack with no layer, so the calculation doesn't show which way it moves a threshold.", "threshold_shift_of_all_cells_V": {"mean": -0.136, "standard_error": 0.065, "cells": 128, "mean_from_the_stack_with_no_layer": 0.129}, "r2SCAN": {"vacuum_step_hafnia_less_silica_eV": -1.182, "slab_gap_eV": 2.634, "highest_filled_state_shares": {"O": 0.94, "Si": 0.0, "Hf": 0.05, "Pa": 0.01, "Ga": 0.0}, "lowest_empty_state_shares": {"O": 0.11, "Si": 0.0, "Hf": 0.01, "Pa": 0.88, "Ga": 0.0}, "threshold_shift_V": -0.68, "largest_force_left_eV_per_angstrom": 0.065, "dopants": {"Ga": {"effective_coordination_number": 4.43, "oxygen_bond_angstrom": 1.872, "share_of_its_oxygens_on_Si": 0.0, "share_of_its_oxygens_on_Hf": 0.5}, "Pa": {"effective_coordination_number": 5.57, "oxygen_bond_angstrom": 2.173, "share_of_its_oxygens_on_Si": 0.27, "share_of_its_oxygens_on_Hf": 0.38}}, "Si_O_Si_bridges": 44, "oxygens_on_one_Si": 8, "O_O_bonds": 0}, "structure_from_the_learned_potentials": {"cell_angstrom": [10.5, 10.5, 29.0], "elements": "O O O O Si O Si O O O O O Si O O Si Si Si O Si Si O O O Si O Si O O Si O O O Si O O O O O Si Si O O Si O O O O O Si Si O O O O O O Si Si O Si O O O Si Si O O Si O O Si O Hf Hf O O O O O O O O O O O O Hf O O Hf Hf O O O Hf Hf O O Hf O Hf Hf O Hf Hf Hf Hf O O Hf O Hf O O O O O O O O O O Hf O O O O Hf Hf Hf Hf O O O O Hf O Hf O O Hf O O Pa O Pa O O O Pa O O O Ga Pa O Ga O O O O O O Pa O O O O Pa", "tags": "01001111001000010100011011110001001000001110110010001011111100011010110121211222221112211222122211121112112111222212111121112122211212222221211111111111111111111111111111", "positions_angstrom": [[7.958, 3.794, 7.424], [6.169, 8.457, 9.785], [5.118, 6.359, 5.124], [9.864, 5.05, 5.873], [2.893, 9.688, 9.345], [0.809, 2.809, 9.556], [3.232, 4.594, 10.761], [4.197, 0.601, 12.715], [9.252, 0.925, 7.575], [0.346, 1.408, 5.442], [2.591, 3.599, 11.84], [6.62, 9.999, 7.438], [1.799, 3.466, 8.386], [5.679, 4.941, 7.212], [5.818, 0.955, 5.265], [0.635, 8.413, 13.867], [1.825, 1.175, 6.12], [6.126, 8.678, 11.384], [1.164, 7.209, 6.331], [4.845, 2.131, 5.815], [5.746, 4.946, 5.58], [6.435, 3.576, 9.453], [6.528, 2.377, 11.635], [1.703, 10.051, 6.125], [0.954, 1.323, 10.231], [7.223, 7.645, 12.082], [8.145, 6.293, 11.796], [4.812, 4.594, 11.167], [5.318, 7.782, 7.453], [0.31, 5.913, 6.905], [3.46, 8.271, 5.779], [0.946, 1.354, 11.833], [8.858, 8.914, 8.604], [5.643, 9.071, 8.387], [2.803, 8.725, 10.644], [2.117, 8.838, 8.204], [7.311, 4.863, 5.115], [4.976, 3.59, 5.063], [1.847, 2.175, 7.408], [2.095, 8.552, 6.605], [9.611, 7.524, 9.226], [4.884, 8.303, 12.325], [7.87, 0.784, 9.778], [9.296, 1.217, 5.946], [8.927, 6.026, 13.18], [3.096, 3.986, 9.229], [4.357, 10.012, 8.705], [9.771, 6.56, 7.93], [7.356, 4.919, 11.499], [6.4, 3.652, 7.896], [5.002, 7.804, 5.853], [8.697, 2.614, 5.37], [0.541, 7.693, 9.962], [8.28, 0.032, 5.396], [8.778, 6.725, 10.361], [6.442, 10.248, 11.628], [5.83, 5.55, 13.764], [9.034, 0.04, 8.895], [7.405, 1.016, 11.308], [2.544, 6.081, 10.828], [6.719, 10.214, 5.8], [3.318, 1.574, 5.542], [5.481, 2.404, 7.326], [10.005, 9.525, 13.529], [8.845, 0.11, 13.81], [8.514, 4.124, 5.927], [10.366, 0.217, 9.773], [6.064, 8.851, 5.176], [6.251, 3.886, 11.001], [4.469, 6.578, 18.057], [1.253, 4.799, 7.637], [1.772, 7.512, 11.013], [6.277, 2.535, 22.113], [8.715, 9.557, 19.796], [7.742, 2.532, 23.506], [0.053, 7.331, 14.942], [7.652, 4.312, 20.086], [1.024, 6.035, 22.116], [1.024, 9.54, 22.113], [1.027, 2.538, 22.122], [9.0, 9.548, 21.915], [3.788, 7.789, 23.872], [1.63, 1.155, 16.775], [7.438, 7.206, 15.547], [3.922, 7.117, 15.251], [6.594, 4.281, 23.935], [3.751, 9.549, 21.916], [0.878, 0.795, 18.657], [7.517, 3.976, 15.401], [3.786, 4.287, 23.882], [5.164, 7.783, 22.406], [7.747, 6.032, 23.504], [6.548, 1.201, 16.153], [1.349, 7.788, 23.925], [9.002, 2.536, 21.923], [5.158, 0.785, 22.405], [0.554, 4.37, 18.181], [4.709, 9.52, 18.052], [9.934, 2.374, 18.11], [10.408, 0.788, 22.408], [4.964, 0.764, 20.189], [6.219, 7.777, 18.564], [3.551, 9.579, 19.799], [6.6, 7.783, 23.931], [3.594, 6.151, 19.832], [6.219, 0.778, 18.349], [7.747, 9.537, 23.502], [3.64, 2.428, 19.816], [10.171, 9.547, 18.39], [2.38, 0.768, 20.07], [2.496, 6.035, 23.502], [6.274, 9.534, 22.116], [2.495, 2.536, 23.51], [9.034, 4.287, 23.879], [10.177, 4.256, 20.083], [1.343, 0.785, 23.934], [1.995, 2.903, 18.719], [1.819, 5.741, 19.093], [2.113, 9.596, 18.272], [2.089, 7.503, 16.941], [9.034, 0.785, 23.88], [10.114, 7.73, 20.279], [4.405, 4.284, 20.188], [8.616, 6.021, 19.717], [6.591, 0.785, 23.931], [10.014, 6.218, 18.039], [3.785, 0.788, 23.878], [1.346, 4.289, 23.937], [10.412, 7.788, 22.403], [8.632, 2.623, 19.814], [0.93, 7.758, 18.689], [10.41, 4.285, 22.411], [7.28, 9.508, 18.196], [9.001, 6.038, 21.919], [9.039, 7.789, 23.872], [3.754, 6.033, 21.919], [2.496, 9.54, 23.5], [3.752, 2.54, 21.924], [5.159, 4.282, 22.41], [9.863, 4.142, 16.316], [6.275, 6.031, 22.12], [8.526, 2.501, 16.39], [4.954, 7.834, 20.251], [4.469, 1.997, 18.004], [3.11, 9.276, 16.228], [5.155, 9.33, 15.254], [5.691, 0.756, 14.308], [9.136, 1.189, 14.997], [7.582, 0.8, 19.944], [7.588, 7.816, 20.103], [3.014, 2.716, 16.416], [4.822, 2.765, 14.156], [7.416, 2.438, 18.084], [2.412, 7.915, 20.089], [5.739, 4.177, 14.945], [9.011, 5.928, 15.427], [3.657, 0.81, 15.328], [3.373, 5.995, 16.626], [2.0, 4.691, 16.728], [1.871, 9.257, 14.53], [7.434, 9.845, 14.103], [10.107, 0.845, 20.299], [8.576, 0.978, 12.42], [7.368, 6.269, 18.113], [5.742, 7.518, 14.191], [1.186, 7.689, 12.512], [1.845, 2.937, 14.594], [4.477, 4.416, 16.243], [2.368, 0.661, 9.733], [2.625, 1.856, 13.078]]}, "structure_after_r2SCAN": {"cell_angstrom": [10.5, 10.5, 29.0], "elements": "O O O O Si O Si O O O O O Si O O Si Si Si O Si Si O O O Si O Si O O Si O O O Si O O O O O Si Si O O Si O O O O O Si Si O O O O O O Si Si O Si O O O Si Si O O Si O O Si O Hf Hf O O O O O O O O O O O O Hf O O Hf Hf O O O Hf Hf O O Hf O Hf Hf O Hf Hf Hf Hf O O Hf O Hf O O O O O O O O O O Hf O O O O Hf Hf Hf Hf O O O O Hf O Hf O O Hf O O Pa O Pa O O O Pa O O O Ga Pa O Ga O O O O O O Pa O O O O Pa", "tags": "01001111001000010100011011110001001000001110110010001011111100011010110121211222221112211222122211121112112111222212111121112122211212222221211111111111111111111111111111", "positions_angstrom": [[7.958, 3.794, 7.424], [6.204, 8.488, 9.776], [5.118, 6.359, 5.124], [9.864, 5.05, 5.873], [2.884, 9.704, 9.334], [0.794, 2.816, 9.541], [3.2, 4.658, 10.742], [4.171, 0.769, 12.711], [9.252, 0.925, 7.575], [0.346, 1.408, 5.442], [2.555, 3.653, 11.811], [6.62, 9.999, 7.438], [1.799, 3.466, 8.386], [5.679, 4.941, 7.212], [5.818, 0.955, 5.265], [0.541, 8.562, 13.849], [1.825, 1.175, 6.12], [6.124, 8.775, 11.357], [1.164, 7.209, 6.331], [4.845, 2.131, 5.815], [5.746, 4.946, 5.58], [6.45, 3.632, 9.454], [6.499, 2.454, 11.621], [1.703, 10.051, 6.125], [0.946, 1.327, 10.202], [7.18, 7.754, 12.115], [8.086, 6.381, 11.844], [4.779, 4.661, 11.124], [5.318, 7.782, 7.453], [0.31, 5.913, 6.905], [3.46, 8.271, 5.779], [0.99, 1.36, 11.808], [8.858, 8.914, 8.604], [5.643, 9.071, 8.387], [2.76, 8.769, 10.646], [2.117, 8.838, 8.204], [7.311, 4.863, 5.115], [4.976, 3.59, 5.063], [1.847, 2.175, 7.408], [2.095, 8.552, 6.605], [9.583, 7.522, 9.232], [4.835, 8.446, 12.245], [7.853, 0.828, 9.738], [9.296, 1.217, 5.946], [8.828, 6.132, 13.251], [3.082, 4.019, 9.225], [4.357, 10.012, 8.705], [9.771, 6.56, 7.93], [7.293, 5.006, 11.538], [6.4, 3.652, 7.896], [5.002, 7.804, 5.853], [8.697, 2.614, 5.37], [0.51, 7.702, 9.966], [8.28, 0.032, 5.396], [8.733, 6.776, 10.397], [6.42, 10.348, 11.59], [5.635, 5.777, 13.728], [9.021, 0.043, 8.892], [7.382, 1.107, 11.258], [2.506, 6.136, 10.858], [6.719, 10.214, 5.8], [3.318, 1.574, 5.542], [5.481, 2.404, 7.326], [9.919, 9.679, 13.481], [8.783, 0.286, 13.771], [8.514, 4.124, 5.927], [10.341, 0.225, 9.79], [6.064, 8.851, 5.176], [6.222, 3.963, 10.991], [4.308, 6.8, 18.021], [1.253, 4.799, 7.637], [1.726, 7.567, 11.027], [6.078, 2.782, 22.066], [8.536, 9.783, 19.748], [7.542, 2.779, 23.458], [-0.087, 7.523, 14.93], [7.487, 4.553, 20.023], [0.824, 6.282, 22.069], [0.825, 9.786, 22.066], [0.827, 2.785, 22.075], [8.8, 9.795, 21.868], [3.588, 8.036, 23.825], [1.63, 1.197, 16.75], [7.274, 7.425, 15.454], [3.781, 7.383, 15.252], [6.395, 4.527, 23.888], [3.552, 9.796, 21.869], [0.712, 1.0, 18.604], [7.354, 4.214, 15.394], [3.587, 4.534, 23.835], [4.964, 8.03, 22.359], [7.547, 6.279, 23.457], [6.464, 1.434, 16.127], [1.15, 8.034, 23.878], [8.803, 2.783, 21.876], [4.958, 1.032, 22.358], [0.403, 4.608, 18.114], [4.522, 9.773, 17.992], [9.801, 2.566, 18.018], [10.209, 1.035, 22.36], [4.784, 1.007, 20.141], [6.054, 8.01, 18.502], [3.374, 9.8, 19.775], [6.4, 8.03, 23.884], [3.423, 6.388, 19.794], [6.07, 1.028, 18.319], [7.547, 9.784, 23.454], [3.47, 2.658, 19.775], [9.991, 9.78, 18.333], [2.206, 1.011, 20.013], [2.297, 6.282, 23.454], [6.074, 9.781, 22.069], [2.295, 2.783, 23.463], [8.834, 4.534, 23.832], [10.006, 4.486, 20.0], [1.143, 1.032, 23.887], [1.866, 3.12, 18.581], [1.652, 5.967, 19.04], [1.932, 9.775, 18.279], [1.942, 7.753, 16.908], [8.834, 1.031, 23.833], [9.92, 7.968, 20.214], [4.208, 4.52, 20.144], [8.444, 6.251, 19.66], [6.392, 1.032, 23.884], [9.859, 6.452, 17.944], [3.585, 1.035, 23.831], [1.146, 4.536, 23.89], [10.212, 8.035, 22.356], [8.482, 2.862, 19.762], [0.774, 7.978, 18.657], [10.211, 4.531, 22.364], [7.103, 9.744, 18.149], [8.802, 6.285, 21.872], [8.839, 8.036, 23.825], [3.554, 6.28, 21.872], [2.296, 9.787, 23.453], [3.552, 2.787, 21.877], [4.959, 4.528, 22.363], [9.694, 4.376, 16.289], [6.076, 6.278, 22.073], [8.364, 2.707, 16.342], [4.77, 8.082, 20.193], [4.345, 2.267, 17.965], [2.926, 9.578, 16.248], [4.982, 9.563, 15.176], [5.629, 0.938, 14.282], [9.031, 1.397, 14.942], [7.408, 1.039, 19.9], [7.391, 8.037, 20.045], [2.902, 2.94, 16.406], [4.741, 2.955, 14.114], [7.274, 2.687, 18.046], [2.231, 8.129, 20.081], [5.587, 4.397, 14.896], [8.845, 6.163, 15.503], [3.575, 1.072, 15.264], [3.193, 6.233, 16.58], [1.855, 4.913, 16.657], [1.754, 9.454, 14.505], [7.354, 10.061, 14.074], [9.934, 1.084, 20.239], [8.566, 1.102, 12.351], [7.236, 6.526, 18.014], [5.548, 7.731, 14.156], [1.13, 7.798, 12.526], [1.775, 3.06, 14.599], [4.319, 4.664, 16.184], [2.35, 0.683, 9.671], [2.565, 1.973, 13.082]]}, "run_times": ["melt and quench of 2 cells with the learned potential PET-MAD, 64 runs (170 atoms): 2,707 to 6,638 s each on 4 vCPUs (AMD EPYC, Intel Xeon).", "r²SCAN relaxation, 128 runs (170 atoms): 291 to 1,567 s each on 16 vCPUs (AMD EPYC, Intel Xeon).", "HSE06 single point, 4 runs (170 atoms): 476 to 1,054 s each on 16 vCPUs (AMD EPYC, Intel Xeon)."]}